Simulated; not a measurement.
{"what": "The passage of one Mo atom through monolayer h-BN with a four-atom hole (one N and its three neighbours) whose 6 rim atoms each carry one H.", "series": ["Metals through monolayer h-BN with a four-atom hole (one N and its three neighbours) whose 6 rim atoms each carry one H (the metal changes)", "Mo through openings in monolayer h-BN (the opening changes)"], "method": "Plane-wave PAW DFT in our DFT code, with a smooth cutoff about 510 eV, Gaussian smearing of 0.01 eV, a dipole correction and a search for lower electronic states at each minimum and top. Structures, and every value that names no other method, are from r²SCAN+rVV10 on Γ alone, at its own lattice constant. The values of HSE06+rVV10, rev-vdW-DF2, RPBE are single points at those structures, and not their own minima or saddles. HSE06's rVV10 has our DFT code's own fitted damping. RPBE has no dispersion. The periodic cell is neutral, with one guest, and the sheet free-standing, with no substrate, metal film or field. Energies are static, with no zero-point or thermal terms, and with collinear spin and no spin–orbit coupling.", "search": "The learned potential PET-MAD-S 1.6 proposed the structures: it dropped the atom on up to ten spots of each face (or of one, where they're alike) and put it at 16 random places in the sheet, all within 3.1 Å of the defect's middle, and relaxed 7 ways through, of which 2 had their minima relaxed in DFT. The minima and tops given here were then relaxed in r²SCAN+rVV10, with every atom free and the cell fixed, the tops by a climbing elastic band. The atom was also dropped into the widest channel in r²SCAN+rVV10 itself. The path is the lowest over all those hops, which may be joined through copies by symmetry. Hops that looked far lower than the highest weren't climbed. No path was tried on which the atom stays behind in place of one of the sheet's, so a lower route may exist.", "lab_check": "The barriers are unchecked, as we found no measured one for a metal's passage through a known opening. Against related measurements, mostly on supported sheets or bulk crystals, r²SCAN+rVV10 missed two of our marks. Taking a top under the free atom's energy plus 0.3 eV as passable, it gave 4 of 5 reported outcomes (3 of them inferred with DFT's help), but not the only one that was blocked, Au at bilayer silica. For K on graphene it gave a binding 46% (0.46 eV) stronger, and a height just over 7% lower, than those on graphite, against marks of 25% and 7%. It met our marks on 6 bond lengths in graphene's holes (1.2% off on average; 4 are EXAFS fits of N-doped carbon powders) and on adatoms' sites and magnetism (5 of 6 right, but not Co's site).", "known_errors": "The search can miss a lower path or minimum. A second one, with other random starts and twice the effort, moved 5 of 58 random cases' barriers by over 0.1 eV: one down by 0.4 eV (53%), and four up by 8 to 14%. Another learned potential led DFT to a barrier over 0.1 eV lower in 2 of 27 (by 4 to 5%), and to such a deeper minimum in 1 of 28 (by 7% of its binding). Cells about twice as large moved 10 barriers by 0.05 eV on average (1.5% of their mean, but 45% of the smallest), and their binding energies by up to 7%, though the cases that depend most on the k-mesh weren't among them. In 4 cases VASP, on the same structures, differed by up to 0.02 eV in the barrier (at most 8%) and up to 0.13 eV in the binding energy (29% of that one).", "definitions": "A minimum counts if the guest has pulled none of the sheet's atoms from its place and lies within 3.9 Å of the defect's axis, or else only where no other was found. A landing is the lowest such one that an atom dropped from that side relaxed into, which can lie within the sheet, or at which the proposed paths stopped at over 0.5 Å from the middle on that side, if the way from there has the same top. A barrier is the path's top over that landing, so it leaves out the energy to get away again afterwards. The binding energy is the free atom's and the empty sheet's, less that of the deepest minimum that counts, which needn't lie on the path. A height is over the sheet's middle plane, as that lies about the atom. The solid metal is bcc Mo.", "empty_sheet": {"cell": "B33N35H6", "unstrained_lattice_constant_A": 2.499, "faces_are_alike": true, "widest_straight_channel_radius_to_the_nuclei_A": 1.78, "buckling_A": 1.79, "cell_moment_muB": {"r²SCAN+rVV10": 0.0, "HSE06+rVV10": 0.0, "rev-vdW-DF2": 0.0, "RPBE": 0.0}, "highest_filled_and_lowest_empty_level_from_the_upper_vacuum_eV": {"r²SCAN+rVV10": [-5.99, -0.99], "HSE06+rVV10": [-6.55, -1.15]}, "about": "This is the lowest form that was found from starts near the plain cut. One whose atoms have hopped to other sites could be lower.", "largest_move_as_the_opening_relaxed_A": 1.51}, "free_atom_moment_muB": {"r²SCAN+rVV10": 6.0, "HSE06+rVV10": 6.0, "rev-vdW-DF2": 6.0, "RPBE": 6.0}, "outcome": "In r²SCAN+rVV10 the cell's moment is 6 μB at the upper landing and 2 at the top, so the barrier assumes that the spin changes freely on the way.", "energies": {"barrier_from_above_eV": {"r²SCAN+rVV10": 1.9, "HSE06+rVV10": 1.9, "rev-vdW-DF2": 1.15, "RPBE": 1.68}, "binding_energy_eV": {"r²SCAN+rVV10": 0.32, "HSE06+rVV10": 0.29, "rev-vdW-DF2": 0.33, "RPBE": -0.1}, "top_over_the_free_atom_eV": {"r²SCAN+rVV10": 1.58, "HSE06+rVV10": 1.62, "rev-vdW-DF2": 0.82, "RPBE": 1.78}, "deepest_minimum_over_the_solid_metal_eV": {"r²SCAN+rVV10": 5.67}, "top_over_the_solid_metal_eV": {"r²SCAN+rVV10": 7.57}, "deepest_minimum_over_an_adatom_on_the_perfect_sheet_eV": {"r²SCAN+rVV10": -0.07, "HSE06+rVV10": -0.05, "rev-vdW-DF2": -0.07, "RPBE": -0.02}, "top_over_an_adatom_on_the_perfect_sheet_eV": {"r²SCAN+rVV10": 1.83, "HSE06+rVV10": 1.85, "rev-vdW-DF2": 1.08, "RPBE": 1.66}}, "agreement": {"barrier_from_above": "The 4 functionals span 0.75 eV (39% of r²SCAN+rVV10's value), and agree on the sign.", "binding_energy": "The 4 functionals span 0.43 eV (134% of r²SCAN+rVV10's value), and differ in sign.", "top_over_the_free_atom": "The 4 functionals span 0.96 eV (61% of r²SCAN+rVV10's value), and agree on the sign."}, "rates": {"about": "log₁₀ of the passages a second of an atom at the upper landing, by Arrhenius's law with an assumed, and not calculated, attempt frequency of 10¹³ per second. It leaves out getting away on the far side, and the atom's leaving by easier ways.", "at_100_C": {"r²SCAN+rVV10": -12.7, "HSE06+rVV10": -12.7, "rev-vdW-DF2": -2.5, "RPBE": -9.7, "spread_in_decades": 10.1}, "at_400_C": {"r²SCAN+rVV10": -1.2, "HSE06+rVV10": -1.2, "rev-vdW-DF2": 4.4, "RPBE": 0.4, "spread_in_decades": 5.6}}, "landing_from_above": {"height_A": 2.87, "nearest_neighbours_A": {"H": [3.0, 3.03], "B": [3.1]}, "guest_hirshfeld_moment_muB": 5.62, "guest_bader_charge_e": 0.09, "largest_move_of_a_sheet_atom_A": 0.07, "cell_moment_muB": {"r²SCAN+rVV10": 6.0, "HSE06+rVV10": 6.0, "rev-vdW-DF2": 6.0, "RPBE": 6.0}, "highest_filled_and_lowest_empty_level_from_the_upper_vacuum_eV": {"r²SCAN+rVV10": [-4.72, -1.75], "HSE06+rVV10": [-4.81, -2.14]}}, "top_of_the_path": {"height_A": 0.4, "nearest_neighbours_A": {"H": [2.08], "B": [2.13], "N": [2.16, 2.16]}, "guest_hirshfeld_moment_muB": 1.86, "guest_bader_charge_e": 0.39, "largest_move_of_a_sheet_atom_A": 1.3, "cell_moment_muB": {"r²SCAN+rVV10": 2.0, "HSE06+rVV10": 2.0, "rev-vdW-DF2": 2.0, "RPBE": 2.0}, "highest_filled_and_lowest_empty_level_from_the_upper_vacuum_eV": {"r²SCAN+rVV10": [-3.18, -2.04], "HSE06+rVV10": [-3.39, -1.73]}, "energy_of_bending_the_sheet_alone_eV": 1.61}, "lower_minimum_with_an_atom_of_the_sheet_out_of_its_place": {"under_the_deepest_that_counts_eV": 0.92, "height_A": 1.76, "from_the_axis_A": 1.57, "nearest_neighbours_A": {"H": [1.75], "N": [2.03, 2.44]}, "sheet_bonds_opened": ["H–N from 1.01 to 3.02 Å"]}, "path": {"about": "From above to below, in r²SCAN+rVV10. Energies count from the landing from above, and the images' include the smearing's entropy.", "steps": [{"minimum_eV": 0.0, "height_A": 2.87, "nearest_neighbours_A": {"H": [3.0, 3.03], "B": [3.1]}}, {"hop": "climbed", "top_eV": 1.9, "images_height_A": [2.87, 2.94, 2.53, 1.5, 0.95, 0.4, 0.49, 0.85, 0.91], "images_eV": [0.0, 0.03, 0.14, 1.29, 1.61, 1.9, 1.63, 1.56, 1.56], "images_cell_moment_muB": [6.0, 6.0, 6.0, 6.0, 2.0, 2.0, 2.0, 4.0, 4.0]}, {"minimum_eV": 1.56, "height_A": 0.91, "nearest_neighbours_A": {"B": [2.2], "N": [2.27, 2.35, 2.36]}}, {"hop": "climbed", "top_eV": 1.9, "images_height_A": [0.91, 0.66, -0.97, -0.61, -0.4, -1.71, -2.91, -2.64, -2.87], "images_eV": [1.56, 1.64, 1.55, 1.63, 1.9, 0.57, 0.04, 0.11, 0.0], "images_cell_moment_muB": [4.0, 4.0, 4.0, 2.0, 2.0, 6.0, 6.0, 6.0, 6.0], "its_dips_relaxed": [{"minimum_eV": 1.52, "height_A": -1.04, "nearest_neighbours_A": {"N": [2.24, 2.28], "B": [2.47, 2.49]}}, {"minimum_eV": 0.0, "height_A": -2.87, "nearest_neighbours_A": {"H": [3.0, 3.06], "B": [3.1]}}]}, {"minimum_eV": 0.0, "height_A": -2.87, "nearest_neighbours_A": {"H": [3.0, 3.03], "B": [3.1]}}], "crosses_this_far_from_the_axis_A": 1.0}, "structures": {"about": "Cartesian positions in Å, from r²SCAN+rVV10, of the guest and of 24 of the sheet's atoms about its way.", "cell": [[14.996, 0.0, 0.0], [-7.498, 12.987, 0.0], [0.0, 0.0, 14.0]], "empty": ["B -2.49 2.89 -0.25", "N -1.26 2.27 -0.64", "B 1.25 -3.62 0.19", "N 1.32 -2.20 0.01", "N 2.57 -0.04 -0.01", "B 0.00 2.96 -0.64", "N 1.26 2.33 -0.90", "N 0.00 4.36 -0.31", "B 2.54 -1.47 0.00", "B 3.76 0.72 -0.18", "B 2.51 2.92 -0.52", "N 3.74 2.17 -0.34", "B -3.75 0.71 0.24", "N -2.59 -0.04 0.63", "N -3.72 2.15 -0.01", "B -1.27 -3.64 0.52", "B -2.57 -1.48 0.64", "N -1.39 -2.25 0.89", "H -0.58 -1.79 1.28", "H -1.76 0.47 0.88", "H -1.28 1.29 -0.89", "H 1.27 1.40 -1.28", "H 1.71 0.46 0.17", "H 0.46 -1.71 -0.17"], "landing_from_above": ["Mo 0.30 2.12 2.31", "B -2.50 2.89 -0.26", "N -1.26 2.27 -0.66", "B 1.25 -3.62 0.21", "N 1.32 -2.20 0.06", "N 2.57 -0.04 0.00", "B 0.00 2.96 -0.66", "N 1.26 2.33 -0.91", "N 0.00 4.36 -0.33", "B 2.54 -1.47 0.02", "B 3.76 0.72 -0.18", "B 2.52 2.92 -0.52", "N 3.74 2.17 -0.34", "B -3.75 0.71 0.24", "N -2.60 -0.04 0.63", "N -3.72 2.15 -0.01", "B -1.28 -3.64 0.54", "B -2.57 -1.48 0.64", "N -1.39 -2.25 0.92", "H -0.60 -1.79 1.32", "H -1.77 0.46 0.92", "H -1.28 1.29 -0.89", "H 1.27 1.38 -1.27", "H 1.71 0.45 0.21", "H 0.46 -1.70 -0.10"], "top_of_the_path": ["Mo 0.17 0.96 -0.02", "B -2.50 2.89 -0.24", "N -1.31 2.29 -0.87", "B 1.26 -3.65 0.09", "N 1.33 -2.27 -0.28", "N 2.52 -0.09 -0.43", "B 0.00 2.98 -0.66", "N 1.28 2.39 -1.19", "N 0.00 4.37 -0.23", "B 2.53 -1.52 -0.21", "B 3.73 0.70 -0.36", "B 2.53 2.95 -0.61", "N 3.74 2.16 -0.48", "B -3.73 0.70 0.27", "N -2.56 -0.04 0.67", "N -3.71 2.13 0.02", "B -1.26 -3.64 0.51", "B -2.53 -1.48 0.66", "N -1.34 -2.25 0.85", "H -0.49 -1.78 1.10", "H -1.82 0.51 1.15", "H -1.51 1.71 -1.69", "H 1.38 2.00 -2.12", "H 1.76 0.19 -1.10", "H 0.49 -1.78 -0.56"]}, "run_times": ["relaxation with r²SCAN+rVV10 in our DFT code (2 atoms): 4 s on 8 vCPUs (AMD EPYC).", "starting structures, relaxed by the learned potential PET-MAD-S 1.6 (74 atoms): 88 s on 4 vCPUs (AMD EPYC).", "r²SCAN+rVV10 relaxations in our DFT code, with searches for lower electronic states, 22 runs (74 to 75 atoms): 35 to 819 s each on 16 vCPUs (AMD EPYC, Intel Xeon).", "a search for resting places and paths, by the learned potential PET-MAD-S 1.6 (75 atoms): 954 s on 8 vCPUs (Intel Xeon).", "r²SCAN+rVV10 climbing elastic band in our DFT code, with a search for lower electronic states at its top, 5 runs (75 atoms): 884 to 2,531 s each on 16 vCPUs (AMD EPYC, Intel Xeon).", "single points in our DFT code, with searches for lower electronic states, by r²SCAN+rVV10, rev-vdW-DF2, RPBE, 4 runs (1 to 75 atoms): 43 to 205 s each on 16 vCPUs (AMD EPYC, Intel Xeon).", "HSE06+rVV10 single point in our DFT code, started from r²SCAN+rVV10's, with searches for lower electronic states, 4 runs (1 to 75 atoms): 12 to 27 s each on one H200.", "single points in our DFT code, with searches for lower electronic states, by r²SCAN+rVV10 (74 atoms): 39 s on 16 vCPUs (Intel Xeon).", "r²SCAN+rVV10 relaxation of the solid metal in our DFT code (1 atoms): 9 s on 8 vCPUs (AMD EPYC)."]}